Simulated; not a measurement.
{"formula": "TbZrSb", "space_group": "I4/mmm", "property": "surface energy and work function", "of": {"face": "(1 0 1)", "terminations": ["half a plane of Tb, with Zr at 0.73 Å beneath it as cut", "half a plane of Tb, with Sb at 0.79 Å beneath it as cut"]}, "method": {"name": "r²SCAN+rVV10 on a slab", "program": "our DFT code", "known_error": "In our r²SCAN tests, work functions were 0.2 eV too low on average and up to 0.7 (37 faces of 16 crystals), and five elements' mean surface energies within 21% of measurement; compounds' are untested."}, "notes": ["The surface stress is rough: in our test on one face of a metal, it went from 0.8 to 1.9 N/m with the mesh and the thickness.", "The cut leaves half of one plane on each side, and a face that ends in a whole plane can have very different values.", "The slab's two sides differ, so its energy and stress are their means, and any pair of numbers is in the order of the terminations.", "The slab is bare and stoichiometric. A learned potential (PET-OMat) chose its cut and starting positions, from which r²SCAN+rVV10 relaxed it, with its middle held. A reconstruction may have been missed, and no other thickness was tried.", "The values leave out spin–orbit coupling.", "The remaining notes are on the crystal's structure and ground state.", "Tb is calculated as trivalent, with its 4f electrons held in the core, so their moment and levels are left out. Its PAW file is pslibrary's, regenerated with an added f projector that was set by agreement with VASP.", "The ground state's values with spin–orbit coupling are our DFT code's without it, plus the changes that VASP finds in r²SCAN, since our DFT code can't add it with our PAW files that hold 4f electrons in the core."], "structure": {"cell": {"a": 4.258, "c": 16.629}, "sites": [["Tb", "4e", 0, 0, 0.177], ["Zr", "4c", 0, 0.5, 0], ["Sb", "4e", 0, 0, 0.3675]], "relaxed_in": "r²SCAN+rVV10", "starting_structure": "a calculated one from the Materials Project", "slab": {"atoms": 36, "thickness_A": 12.4, "surface_cell": {"a": 4.26, "b": 17.17, "gamma": 90.0}}}, "values": {"mean_surface_energy_J_per_m2": 1.69, "work_function_eV": [3.38, 3.5], "mean_tensile_surface_stress_averaged_over_directions_N_per_m": 1.4, "outer_atoms_move_out_from_slab_middle_A": [{"Tb": -0.09}, {"Tb": -0.32}]}, "ground_state": {"method": "r²SCAN+rVV10", "program": "our DFT code", "energy_above_hull_meV_per_atom": 0, "magnetic_order_without_4f_moments": "none"}, "notes_on_the_results": {"notes": ["The cut breaks 12.3 Tb–Sb (3.10 to 3.17 Å), 8.2 Tb–Zr (3.63 Å), 5.5 Tb–Tb (3.87 Å), 5.5 Zr–Sb (3.06 Å) and 5.5 Zr–Zr (3.01 Å) bonds per nm², for the two new faces together.", "Another cut of this face gives 1.66 J/m², as the mean of its two sides.", "Another cut of this face gives 1.72 J/m²."]}, "run_times": {"this_property": ["The learned potential PET-OMat, first guess at the structure, which DFT may not use (6 atoms): 14 s on 4 vCPUs (Intel Xeon).", "The learned potential PET-OMat, screening and relaxations of candidate slabs, 3 runs (at most 96 atoms): from 30 s (1 face) to 1.9 min (12 faces) on 16 vCPUs (AMD EPYC), summing to 2.9 min.", "Our DFT code, r²SCAN+rVV10 relaxation in a fixed cell, 6 runs (cell with vacuum): from 18 s (12 atoms, 81 k-points, 5 steps) to 2.3 min (24 atoms, 36 k-points, 6 steps) on 16 vCPUs, summing to 8.8 min.", "Our DFT code, r²SCAN+rVV10 single point, 9 runs: from 15 s (12 atoms, 169 k-points, cell with vacuum) to 3.3 min (24 atoms, 78 k-points, cell with vacuum) on 16 vCPUs (AMD EPYC), summing to 13 min.", "Our DFT code, r²SCAN+rVV10 single point, 2 runs (6 atoms): 34 s (1,352 k-points) and 2.1 min (1,456 k-points) on 4 vCPUs.", "Together these used 6.6 vCPU-hours.", "These runs were for 6 cuts of its faces together."]}}